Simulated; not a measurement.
{"formula": "Y6SiP2Te3", "space_group": "C2/m", "property": "electric field gradients and quadrupole couplings", "method": {"name": "r²SCAN+rVV10", "program": "dft", "known_error": "In our tests on 74 crystals, 83 quadrupole couplings of various elements lay typically 10% from the measured ones, and within 25% four times in five, though small ones can be far off."}, "notes": ["The gradients are for atoms at rest. Vzz is the tensor's principal value of largest size. A site's number counts its element's sites in the structure's order.", "Spin–orbit coupling is left out, which can move the gradients at and beside Te. In our tests it moved some heavy elements' by next to nothing, and Bi's in Bi₂Se₃ by over half."], "caution": "Some of these results are doubtful; see the notes after them.", "values": {"sites": {"Y1": {"Vzz_1e21_V_per_m2": -2.47, "asymmetry": 0.13}, "Y2": {"Vzz_1e21_V_per_m2": 0.34, "asymmetry": 0.13}, "Y3": {"Vzz_1e21_V_per_m2": 2.37, "asymmetry": 0.35}, "Si": {"Vzz_1e21_V_per_m2": 0.27, "asymmetry": 0.52}, "P": {"Vzz_1e21_V_per_m2": -0.3, "asymmetry": 0.96, "Vzz_axis": "at 28° to its shortest bond (to Y)"}, "Te1": {"Vzz_1e21_V_per_m2": 3.65, "asymmetry": 0.19}, "Te2": {"Vzz_1e21_V_per_m2": 3.19, "asymmetry": 0.06}}}, "structure": {"cell": {"a": 18.454, "b": 4.149, "c": 8.499, "beta": 105.24}, "sites": [["Y", "4i", 0.159, 0, 0.1039], ["Y", "4i", 0.175, 0, 0.5633], ["Y", "4i", 0.4923, 0, 0.7676], ["Si", "2a", 0, 0, 0], ["P", "4i", 0.3324, 0, 0.6647], ["Te", "2c", 0, 0, 0.5], ["Te", "4i", 0.3327, 0, 0.1674]], "relaxed_in": "r²SCAN+rVV10", "starting_structure": "a calculated one from the Alexandria database"}, "ground_state": {"method": "r²SCAN+rVV10", "program": "dft", "energy_above_hull_meV_per_atom": 7, "magnetic_order": "none"}, "notes_on_the_results": {"notes": ["At P, a coarser mesh of k-points changes the gradient by 7%.", "By Löwdin's projections, P's p orbital along the axis of Vzz holds 1.36 electrons, and the two across it 1.37 each on average. These counts move charge from anions to cations, so they compare only between sites with like neighbours, and to about 0.03 electron. In our tests an imbalance of under 0.2 electron followed the gradient poorly.", "At Y1, Y2, Y3, Si, Te1 and Te2, a coarser mesh of k-points may change the gradient by up to a quarter, or by 0.04 × 10²¹ V/m² where it is small.", "Where the asymmetry is near 1, Vzz's sign and axis say little."]}, "run_times": {"this_property": ["r²SCAN+rVV10 single point with electric field gradients, 2 runs (12 atoms): 16 s (288 k-points) and 24 s (600 k-points) on 16 vCPUs (AMD EPYC).", "r²SCAN+rVV10 single point (12 atoms, 288 k-points): 22 s on 16 vCPUs (AMD EPYC).", "Together these used 17 vCPU-minutes."]}}